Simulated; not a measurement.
{"formula": "SrBiFeTiO6", "space_group": "R3", "property": "lattice thermal conductivity", "of": {"temperature_K": 600}, "method": {"name": "the phonons' Boltzmann equation with three-phonon, four-phonon and isotope scattering but none by spins, and wave-like tunnelling between branches, on forces from r²SCAN+U", "program": "The DFT code, phono3py 4.13 and FourPhonon 1.3, with our own scripts for the force constants", "known_error": "In our tests near 300 K, some in PBEsol, crystals that were too anharmonic for this method or had imaginary modes came out at 0.3 to 4 times the measured value."}, "notes": ["The crystal is taken as perfectly ordered, and any mixing of its elements on one kind of site, as in a solid solution, would usually lower the conductivity, and greatly if their masses differ widely.", "An element's sites are numbered in the order in which the structure lists them.", "Wavevectors q are in the reciprocal axes of the conventional cell.", "The vibrations are calculated without spin–orbit coupling, which can shift them with such heavy atoms.", "The remaining notes are on the crystal's structure and ground state.", "In our tests on oxides, the gap in r²SCAN with a U missed measured ones by 0.5 eV on average, and was about as often too wide as too narrow.", "r²SCAN+U can choose the wrong magnetic order, or give one to a crystal that really has none."], "caution": "Some of these results are doubtful; see the notes after them.", "structure": {"cell": {"a": 5.59, "c": 13.739}, "sites": [["Sr", "3a", 0, 0, 0], ["Bi", "3a", 0, 0, 0.475], ["Fe", "3a", 0, 0, 0.7575], ["Ti", "3a", 0, 0, 0.2496], ["O", "9b", 0.0209, 0.558, 0.0221], ["O", "9b", 0.1142, 0.3377, 0.8492]], "relaxed_in": "r²SCAN+U (U = 2.5 eV on Fe and 1.4 eV on Ti)", "starting_structure": "a calculated one from the Materials Project"}, "values": {"conductivity_W_per_m_K": null}, "ground_state": {"method": "r²SCAN+U", "program": "dft", "energy_above_hull_meV_per_atom": 21, "magnetic_order": "antiferromagnetic"}, "notes_on_the_results": {"notes": ["The conductivity isn't settled, since at 600 K the calculated widths of its phonons are on average 9.0% of their frequencies, and we trust this perturbation theory only up to 8%. The fitted force constants give no imaginary phonon.", "The solution itself came to 1.74 W/(m K), as a mean over directions. That and the figures below may be far off, and count as no values. In our tests, crystals that were too anharmonic mostly came out at 0.4 to 0.9 times their measured conductivities, but CuI at 4 times. The force constants were fitted to the forces in 70 randomly displaced supercells, with Born charges found by perturbation theory with PBEsol+U, on the crystal as relaxed in that, with a U of 3.5 eV on Fe.", "By direction, the solution came to 1.73 W/(m K) in the plane of a and b, and 1.76 along c.", "The forces are those of the antiferromagnetic state that was calculated, at 0 K. Its spins then have less symmetry than the crystal, so the fit averages the force constants over their domains, and misses the harmonic forces by 0.7%. Heat that the spins carry is left out, and so is their scattering of phonons. That scattering would lower the lattice's part, above all where the spins are disordered. In our test at 300 K, MnF₂, MnO and MnTe, and NiO and Fe₂O₃ with a U, came out at 0.7 to 1.4 times their measured conductivities, but Cr₂O₃ at 3.4 times.", "The heat capacity is 3.15 MJ/(m³ K). In displacements as large as classical thermal motion's, the cubic forces are 21% of the harmonic ones. The strongest bonds set that figure, which says little of a loosely held atom. Over all the modes, most of which carry little heat, the phonons' widths are on average 9.0% of their frequencies. Four-phonon collisions make 24% of the scattering of those that carry the heat.", "Half of the heat is carried by phonons below 47 cm⁻¹, and nine tenths below 239, in a spectrum that reaches 771. Half is carried by free paths of over 14 nm, in modes that hold 0.25% of the heat capacity. Half is carried by phonons that are faster than 2.7 km/s, and half by those that live longer than 3.7 ps. These medians follow whichever modes still carry the heat, so more scattering can raise them.", "By frequency, in steps of 50 cm⁻¹ from zero, the shares of the heat are 52, 25, 4, 5, 5, 3, 1 and 1%, with 4% above 400. By branch, counted from the lowest at each wavevector, the first 6 carry 16, 33, 27, 2, 1 and 2%, and the other 24 together 20%.", "These are the 8 modes with the largest shares of the heat on this mesh of 1,215 wavevectors, each with its number of equivalent wavevectors, its frequency, speed and lifetime, and their joint share: branch 3 at q = (0, 0, 1/5), ×2, 29 cm⁻¹, 5.8 km/s, 37 ps, 9.0%; branch 2 at q = (1/9, 0, 0), ×6, 26 cm⁻¹, 3.2 km/s, 18 ps, 6.5%; branch 2 at q = (0, 1/9, 1/5), ×6, 33 cm⁻¹, 3.2 km/s, 17 ps, 5.0%; branch 2 at q = (1/9, 0, 1/5), ×6, 30 cm⁻¹, 3.2 km/s, 15 ps, 4.5%; branch 3 at q = (1/9, 0, 0), ×6, 46 cm⁻¹, 5.5 km/s, 3.7 ps, 4.1%; branch 1 at q = (1/9, 0, 0), ×6, 24 cm⁻¹, 3.1 km/s, 12 ps, 4.0%; branch 3 at q = (0, 1/9, 1/5), ×6, 51 cm⁻¹, 5.0 km/s, 3.7 ps, 2.7%; branch 1 at q = (0, 1/9, 1/5), ×6, 31 cm⁻¹, 3.1 km/s, 8.5 ps, 2.4%. The modes nearest Γ also stand for the longer waves that the mesh misses, so their shares, and those of the lowest frequencies, depend on the mesh. The four-phonon rates are sampled at random, so the lifetime and share of a mode that is scattered mostly that way can be far off.", "It would be 21% higher without four-phonon scattering, the same with one isotope of each element, and the same by relaxation times, which treat every collision as resisting the flow. Tunnelling between modes gives 46% of it, or 0.80 W/(m K), which is left out of the shares of the heat above. Our own correction for the longest sound waves, which phono3py's mesh samples poorly, gives 8% of the conductivity. In grains of 100 nm, whose walls scatter every phonon, it is 1.54 W/(m K), or 89% as much. That includes 0.80 W/(m K) of tunnelling, which was calculated again with the walls' scattering added to the modes' widths. Of the heat in those grains, tunnelling aside, half is carried below 55 cm⁻¹ and nine tenths below 271, and the lowest three branches carry 70%. With tunnelling, the conductivity within such a grain is 1.58 W/(m K) along a, 1.58 along b and 1.46 along c. Tunnelling isn't calculated again for the mean values without four-phonon scattering and with one isotope of each element, but is held at 0.80 W/(m K).", "By the fitted force constants, the lowest optical mode at Γ is 92 cm⁻¹, moving the atoms mostly perpendicular to c, with 47% of its kinetic energy on Bi and 33% on O (30% on O2); and the lowest mode of the waves that double the cell, at q = (0, 0, 3/2), is 51 cm⁻¹, moving the atoms mostly perpendicular to c, with 85% of its kinetic energy on Bi. A mode can be low because its atoms are heavy, so these shares needn't show which atom is held most loosely.", "At 600 K its phonons are strongly damped. Heat then also shifts their frequencies, which is left out, and can change the value by a third or more.", "A separate calculation of its harmonic spectrum, by frozen waves, found no imaginary mode at its own wavevectors."]}, "run_times": {"this_property": ["Drawing of randomly displaced supercells: 3 s on 4 vCPUs (AMD EPYC).", "r²SCAN+U single point, 74 runs (spin-polarised): from 13 s (60 atoms, 6 k-points) to 63 s (100 atoms, 2×2×2 k-mesh) on 16 vCPUs, summing to 40 min.", "PBEsol+U single point (20 atoms, 32 k-points, spin-polarised): 21 s on 4 vCPUs (AMD EPYC).", "PBEsol+U single point (20 atoms, 168 k-points, spin-polarised): 24 s on 16 vCPUs (AMD EPYC).", "PBEsol+U relaxation (20 atoms, 32 k-points, spin-polarised, 8 steps): 20 s on 16 vCPUs (AMD EPYC).", "PBEsol+U single point with band energies, 3 runs (20 atoms, 168 k-points, spin-polarised): from 30 s (bands at 30 k-points) to 64 s (bands at 155 k-points) on 16 vCPUs (AMD EPYC), summing to 2.4 min.", "PBEsol+U DFPT permittivity and Born charges with their ground state (20 atoms, 75 k-points, further k-points of its own for the field's response, spin-polarised): 2.7 min on 16 vCPUs (AMD EPYC).", "phono3py and FourPhonon, phonon Boltzmann transport with three-phonon scattering and randomly sampled four-phonon processes, after a fit of force constants to given forces (10 atoms, 1,215 three-phonon q-points): 4.1 min on 16 vCPUs (AMD EPYC).", "Together these used 13 vCPU-hours."]}}